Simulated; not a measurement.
{"formula": "ThGe2", "space_group": "Cmcm", "property": "electric field gradients and quadrupole couplings", "method": {"name": "r²SCAN", "program": "dft", "known_error": "In our tests on 74 crystals, 83 quadrupole couplings of various elements lay typically 10% from the measured ones, and within 25% four times in five, though small ones can be far off."}, "notes": ["The gradients are for atoms at rest. Vzz is the tensor's principal value of largest size. A coupling is the size of eQVzz/h, for the isotope's tabulated quadrupole moment Q (Stone, IAEA, INDC(NDS)-0833, 2021). A site's number counts its element's sites in the structure's order.", "Spin–orbit coupling is left out, which can move the gradients at and beside Th. In our tests it moved some heavy elements' by next to nothing, and Bi's in Bi₂Se₃ by over half.", "We haven't compared a gradient at Th with measurement, so the known error doesn't cover it.", "The remaining notes are on the crystal's structure and ground state.", "A real form can lie above another if it is made at high pressure or temperature. DFT can also misrank two forms, as r²SCAN puts rutile above anatase, and hcp Co above bcc."], "caution": "Some of these results are doubtful; see the notes after them.", "structure": {"cell": {"a": 4.144, "b": 17.15, "c": 3.982}, "sites": [["Th", "4c", 0, 0.1096, 0.25], ["Ge", "4c", 0, 0.4538, 0.25], ["Ge", "4c", 0, 0.7489, 0.25]], "relaxed_in": "r²SCAN", "starting_structure": "a calculated one from the Materials Project"}, "values": {"sites": {"Th": {"Vzz_1e21_V_per_m2": -7.04, "asymmetry": 0.84, "isotope": "229Th", "quadrupole_coupling_size_MHz": 529, "highest_NQR_line_MHz": 144}, "Ge1": {"Vzz_1e21_V_per_m2": -11.2, "asymmetry": 0.09, "Vzz_axis": "along a", "isotope": "73Ge", "quadrupole_coupling_size_MHz": 52.9, "highest_NQR_line_MHz": 8.81}, "Ge2": {"Vzz_1e21_V_per_m2": -20.2, "asymmetry": 0.0, "Vzz_axis": "along b", "isotope": "73Ge", "quadrupole_coupling_size_MHz": 95.9, "highest_NQR_line_MHz": 16.0}}}, "ground_state": {"method": "r²SCAN", "program": "dft", "energy_above_hull_meV_per_atom": 23, "magnetic_order": "none"}, "notes_on_the_results": {"notes": ["By Löwdin's projections, Ge1's p orbital along the axis of Vzz holds 1.09 electrons, and the two across it 0.87 each on average; Ge2's p orbital along the axis of Vzz holds 1.13 electrons, and the two across it 0.78 each on average. These counts move charge from anions to cations, so they compare only between sites with like neighbours, and to about 0.03 electron. In our tests such counts followed large changes of a gradient, but not always those of about 10%.", "At Th, a coarser mesh of k-points may change the gradient by up to a quarter, or by 0.04 × 10²¹ V/m² where it is small.", "Where the asymmetry is near 1, Vzz's sign and axis say little.", "The remaining notes are on the crystal's structure and ground state.", "The crystal lies 23 meV per atom above another structure of this formula, one from the Materials Project in space group Cmmm."]}, "run_times": {"this_property": ["r²SCAN single point with electric field gradients, 2 runs (6 atoms): 9 s (1,404 k-points) and 12 s (2,750 k-points) on 16 vCPUs (AMD EPYC).", "r²SCAN single point (6 atoms, 630 k-points): 23 s on 4 vCPUs (AMD EPYC).", "Together these used 7.1 vCPU-minutes."]}}